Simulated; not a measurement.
{"formula": "MgTe", "space_group": "P6_3/mmc", "property": "point defect", "of": {"defect": "interstitial H"}, "method": {"name": "HSE06 supercell at one k-point, with the atoms held where r²SCAN+rVV10 left them after a search in PBEsol, and corrected for its size", "program": "VASP 6.6.1, with our DFT code for the band gap and the permittivities, and pydefect 0.10.1 for the correction", "known_error": "Hydrogen's levels were 0.09 eV from measured ones on average in eight semiconductors."}, "notes": ["Charges from +1 to −1 were calculated, in a supercell of 48 atoms whose images lie 10.8 Å apart. There, at one mean-value k-point, away from Γ, VASP relaxed ten defect structures with PBEsol, and then, with r²SCAN+rVV10, the best at each charge that the defect held. A relaxation stops, often at its first step in the second functional, once it is predicted to gain under 4 meV more in the first or 8 meV in the second, and that gain is counted. One that runs out of steps may have up to 50 meV left. The size correction (after Kumagai and Oba) uses a static permittivity of 16.5 to 19.9 by axis.", "Only the nearest neighbours are listed, so longer bonds may be left out.", "The remaining notes are on the crystal's structure and ground state.", "The gap in r²SCAN+rVV10 is typically 20 to 30% too narrow, by our tests.", "With spin–orbit coupling a gap in r²SCAN+rVV10 is usually too narrow, so it needn't be nearer the real one than the gap without."], "caution": "The crystal's structure or ground state is in some doubt; see the notes after the results.", "structure": {"cell": {"a": 4.191, "c": 6.839}, "sites": [["Mg", "2a", 0, 0, 0], ["Te", "2c", "1/3", "2/3", 0.25]], "relaxed_in": "r²SCAN+rVV10", "starting_structure": "a calculated one from the Open Quantum Materials Database"}, "values": {"host_band_gap_eV": 1.51, "stable_charges": [1, -1], "transition_levels": [{"charges": "+1/-1", "above_valence_band_eV": 1.34, "below_conduction_band_eV": 0.17}]}, "ground_state": {"method": "r²SCAN+rVV10", "program": "our DFT code", "energy_above_hull_meV_per_atom": 23, "magnetic_order": "none"}, "notes_on_the_results": {"notes": ["VASP then ran HSE06 on three of the defect's structures and on the perfect cell, with the atoms held. Those are the states that were stable in r²SCAN or might become so, and the hybrid hasn't tested any other charge. The valence-band top is the perfect cell's highest level, moved by r²SCAN's step from its k-point to the true top, and the gap of 1.5 eV is HSE06's by our DFT code. These values leave out spin–orbit coupling, which narrows the ground state's gap by 0.25 eV.", "As the Fermi level rises through the gap, the defect's charge goes from +1 to −1. (+1/−1) lies 1.34 eV above the valence-band top and 0.17 eV below the conduction-band bottom. It takes more than one electron at once (negative U), and there the charge 0 lies 0.16 eV higher by a hydrogen-like estimate.", "Counting from the valence-band top, the study from r²SCAN+rVV10's energies, in the same gap, has (+1/−1) at 1.38 eV.", "At a charge of +1, it has 1 Te at 1.73 Å. At a charge of −1, it has 2 Mg at 1.72 to 1.83 Å.", "The remaining notes are on the crystal's structure and ground state.", "The crystal lies 23 meV per atom above another structure of this formula, a measured one (COD 1538744) in space group P6_3mc."]}, "run_times": {"this_property": ["Our DFT code, r²SCAN single point, 2 runs (4 atoms): 4 s (144 k-points) and 6 s (486 k-points) on 4 vCPUs (AMD EPYC).", "Our DFT code, r²SCAN single point with band energies, 3 runs (4 atoms): from 3 s (144 k-points, bands at 21 k-points) to 7 s (144 k-points, bands at 65 k-points) on 4 vCPUs (AMD EPYC), summing to 15 s.", "Our DFT code, HSE06 single point with band energies (4 atoms, 196 k-points, bands at 2 k-points): 23 s on 16 vCPUs (AMD EPYC).", "Our DFT code, r²SCAN DFPT Γ-point phonons, permittivity and Born charges with their ground state (4 atoms, 196 k-points, 600-point k-mesh for the density and further k-points of its own for the field's response): 49 s on 4 vCPUs (AMD EPYC).", "pydefect, finite-size charge corrections, 14 runs: 2 to 3 s each on 4 vCPUs, summing to 37 s.", "Its runs, timed or not, include those on the perfect crystal, and the semilocal search for the defect's structures."]}}